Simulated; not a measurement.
{"formula": "C21H14ClNO", "space_group": "P-1", "property": "refractive index and optical absorption", "method": {"name": "r²SCAN+rVV10 by independent particles, moved to HSE06's gap, without excitons, local fields, phonons or spin–orbit coupling", "program": "dft", "known_error": "In our tests on three crystals of molecules or rare-gas atoms the refractive index was 6 to 9% too high, partly because their relaxed cells are denser than the measured ones."}, "notes": ["Local fields, which are strong in a molecule or a molecular ion, would lower the index most along its bonds, and can halve the birefringence, though they hardly changed a carbonate's.", "The onsets rest on HSE06's gap, which is too narrow in such crystals, and leave out excitons, which lower a real edge and so take back much of that error, or reverse it. In our two tests, that gap lay 0.3 and 0.4 eV above the measured edge of absorption.", "Coordinates of k are in the reciprocal axes of the conventional cell.", "The remaining notes are on the crystal's structure and ground state.", "In a crystal of molecules, the gap in r²SCAN+rVV10 was typically 35 to 45% narrower than by G₀W₀ in our tests."], "values": {"refractive_index_at_long_wavelengths": 1.89, "electronic_permittivity": 3.59, "refractive_index_at_589_nm": 1.99, "refractive_index_at_589_nm_by_polarisation": {"at 16° from b": 1.69, "at 26° from a": 1.97, "at 15° from c": 2.27}, "birefringence_at_long_wavelengths": 0.452, "birefringence_at_589_nm": 0.574, "abbe_number": 11, "onset_of_direct_absorption_at_1_per_μm_eV": 3.44, "onset_above_band_gap_eV": 0.0, "onset_of_direct_absorption_at_10_per_μm_eV": 3.47, "direct_absorption_at_589_nm_per_μm": 0, "efficiency_of_an_ideal_solar_cell_0.5_μm_thick_by_direct_absorption_percent": 1.5}, "structure": {"cell": {"a": 7.526, "b": 8.707, "c": 12.017, "alpha": 104.26, "beta": 92.94, "gamma": 93.9}, "sites": [["C", "2i", 0.0044, 0.2252, 0.2813], ["C", "2i", 0.0092, 0.8101, 0.8381], ["C", "2i", 0.0463, 0.1925, 0.7087], ["C", "2i", 0.0696, 0.2495, 0.9782], ["C", "2i", 0.0762, 0.1731, 0.593], ["C", "2i", 0.0747, 0.2927, 0.1041], ["C", "2i", 0.0964, 0.366, 0.3449], ["C", "2i", 0.1637, 0.4355, 0.1686], ["C", "2i", 0.1743, 0.4715, 0.2879], ["C", "2i", 0.194, 0.2021, 0.7853], ["C", "2i", 0.2084, 0.2315, 0.9106], ["C", "2i", 0.248, 0.1612, 0.5537], ["C", "2i", 0.3498, 0.5977, 0.7779], ["C", "2i", 0.3654, 0.1926, 0.746], ["C", "2i", 0.3953, 0.1705, 0.6304], ["C", "2i", 0.4126, 0.1415, 0.1147], ["C", "2i", 0.4076, 0.6213, 0.8929], ["C", "2i", 0.4178, 0.7022, 0.7171], ["C", "2i", 0.4691, 0.2517, 0.0548], ["C", "2i", 0.4675, 0.1655, 0.23], ["C", "2i", 0.494, 0.2151, 0.8456], ["H", "2i", 0.0364, 0.8329, 0.4685], ["H", "2i", 0.0619, 0.7739, 0.0675], ["H", "2i", 0.0595, 0.8571, 0.6755], ["H", "2i", 0.0874, 0.7989, 0.2619], ["H", "2i", 0.0813, 0.92, 0.8873], ["H", "2i", 0.1063, 0.3944, 0.4382], ["H", "2i", 0.2246, 0.5189, 0.1252], ["H", "2i", 0.2454, 0.5824, 0.3362], ["H", "2i", 0.2659, 0.1471, 0.4629], ["H", "2i", 0.2543, 0.4994, 0.7358], ["H", "2i", 0.3208, 0.04, 0.0728], ["H", "2i", 0.3593, 0.5394, 0.9415], ["H", "2i", 0.4186, 0.0834, 0.2781], ["H", "2i", 0.4707, 0.8368, 0.3986], ["O", "2i", 0.3434, 0.7865, 0.1518], ["N", "2i", 0.3933, 0.2378, 0.9418], ["Cl", "2i", 0.3597, 0.6661, 0.5707]], "relaxed_in": "r²SCAN+rVV10", "starting_structure": "a measured one from the Crystallography Open Database"}, "ground_state": {"method": "r²SCAN+rVV10", "program": "dft", "energy_above_hull_meV_per_atom": 233, "magnetic_order": "none"}, "notes_on_the_results": {"notes": ["Every transition is moved up by 0.68 eV, which makes the least direct gap 3.44 eV, as in HSE06. That is also its band gap.", "The transition across r²SCAN+rVV10's least direct gap, at the zone-boundary point k = (0.5, 0, 0), is allowed: its Kane energy 2|p|²/m is 1.34 eV, as a mean over polarisations. Another strong transition lies only 0.13 eV higher, and isn't counted.", "Some polarisation reaches 1 per μm at 3.44 eV, and at 4.25 eV all of them do, a spread of 0.81 eV. The first polarisation lies at 32° from c and the last at 32° from b, 61° apart. In between, the strongest absorption falls back to 0.34 per μm, at 4.06 eV.", "Up to 10 eV, the mean ε₂, smoothed by 0.1 eV, has 5 peaks, of which the lowest in energy and the most prominent are 6.3 at 3.6 eV, 2.9 at 4.6 eV, 4.8 at 6.2 eV and 1.1 at 8.9 eV.", "The remaining notes are on the crystal's structure and ground state.", "Its volume ends 7% smaller than in the measured structure from which it began. The calculation leaves out thermal and zero-point expansion."]}, "run_times": {"this_property": ["HSE06 single point with band energies (76 atoms, 12 k-points, bands at 7 k-points): 35 s on 32 vCPUs (Intel Xeon).", "r²SCAN+rVV10 single point with independent-particle optics (76 atoms, 24 k-points, 300 bands, k·p interpolation between the k-points): 56 s on 16 vCPUs (AMD EPYC).", "r²SCAN+rVV10 single point with independent-particle optics (76 atoms, 24 k-points, 1 k-point for the optics, 106 empty bands): 47 s on 16 vCPUs (Intel Xeon).", "Together these used 46 vCPU-minutes."]}}